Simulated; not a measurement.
{"formula": "ZnTe", "space_group": "F-43m", "property": "a dopant's or impurity's charge states, levels and formation energy", "of": {"defect": "Ag on Zn's site"}, "series": ["Guests on Zn's site in ZnTe (F-43m)", "Ag on Zn's site in different crystals"], "results": {"r²SCAN+rVV10": {"method": {"name": "r²SCAN+rVV10 supercell at one k-point, searched from several starting structures in PBEsol, corrected for its size, and set against HSE06's band edges, with the energies of the states that are stable or nearly so from a larger supercell of 128 atoms", "program": "VASP 6.6.1 for the supercells and the alignment of the band edges, and our DFT code for the host's permittivities, gap in HSE06 and competing phases, with our own scripts for the search, the relaxations and the size correction", "known_error": "As it's run here, against 33 measured levels of 4d and 5d metals on a site (21 in Si or Ge), this method was 0.18 eV off on average, or 14% of the gap (35% at worst), and mostly too high, where guessing mid-gap is 26% off. Any that it didn't find in the gap (5) count as at its edge. That passed our mark. As it's run here, 23 levels of single acceptors were 0.20 eV from measured ones on average, or 48% of their mean depth, and mostly too deep. It gave no value for 1 more, which may be the harder ones. The tests of the method as it's run here weren't blind: the calculation, and our rules for which values count, were refined after results on those cases had been seen, though nothing was fitted to them. With earlier builds and no larger supercell, a blind test missed our pass mark on 15 acceptors, whose depths were 0.20 eV from measured ones on average (75% of the mean depth), and mostly too large. Formation energies were checked only for 8 interstitial 3d metals in Si, and were 0.43 eV (16%) from measured ones on average, and mostly too low.", "formation_energies": "They are VASP's, all raised by 0.01 eV, which is our DFT code's difference from it on single points at a charge of −1, each with its own elements. That is because VASP's PAW files here are lighter."}, "values": {"host_band_gap_in_HSE06_eV": 2.32, "stable_charges": [0, -1], "transition_levels": [{"charges": "0/-1", "above_valence_band_eV": 0.21, "below_conduction_band_eV": 2.11}], "formation_energy_with_fermi_level_at_valence_band_top_eV": {"0": 0.9, "-1": 1.11}, "formation_energy_with_fermi_level_in_mid_gap_eV": -0.05, "growth_for_these_energies": {"favours_the_defect": "most", "chemical_potentials_from_elements_at_0_K_eV": {"Ag": -0.12, "Zn": -1.07}, "in_equilibrium_with": ["elemental Te", "solid Ag₂Te from the Materials Project"]}, "unpaired_electrons": {"0": 1, "-1": 0}}, "bader_charges": {"method": "Bader's partition of r²SCAN+rVV10's density in our DFT code, on VASP's structures and spins, in units of e. They are usually much smaller than formal charges.", "by_the_cell's_charge": {"0": {"guest": 0.11, "atom_that_it_replaces": 0.6, "nearest_neighbours": [{"element": "Te", "count": 4, "mean_charge": -0.51, "in_the_perfect_crystal": -0.6}]}, "−1": {"guest": 0.09, "atom_that_it_replaces": 0.6, "nearest_neighbours": [{"element": "Te", "count": 4, "mean_charge": -0.56, "in_the_perfect_crystal": -0.6}]}}}, "second_code": {"method": "Our DFT code repeated the stable states in r²SCAN+rVV10 as single points on VASP's structures and spins, with its own PAW files and its own energies of the elements. It then searched each for a lower electronic state, with the spin free and the atoms held. The structures, the band edges, any change in a larger supercell and any hydrogen-like estimate are taken from the first calculation, so those aren't checked.", "levels_above_valence_band": {"(0/−1)": {"VASP_eV": 0.21, "dft_eV": 0.21, "difference_as_percent_of_the_gap": -0.1}}, "formation_energy_from_the_elements_in_mid_gap": {"VASP_eV": 0.88, "dft_eV": 0.89, "difference_as_percent": 1.7}, "search_by_charge": {"0": "It found no state more than 0.05 eV lower.", "−1": "It found no state more than 0.05 eV lower."}}}, "HSE06": {"method": {"name": "HSE06 supercell at one k-point, with the atoms relaxed from where r²SCAN+rVV10 left them after a search in PBEsol, and corrected for its size, with r²SCAN+rVV10's changes of energy in a larger supercell of 128 atoms", "program": "Our DFT code, after the semilocal runs in VASP 6.6.1, with our own scripts for the search, the relaxations and the size correction", "known_error": "As it's run here, against 33 measured levels of 4d and 5d metals on a site (21 in Si or Ge), this method was 0.12 eV off on average, or 10% of the gap (32% at worst), and mostly too high, where guessing mid-gap is 26% off. Any that it didn't find in the gap (6) count as at its edge. That passed our mark. As it's run here, 22 levels of single acceptors were 0.12 eV from measured ones on average, or 29% of their mean depth. It gave no value for 2 more, which may be the harder ones. The tests of the method as it's run here weren't blind: the calculation, and our rules for which values count, were refined after results on those cases had been seen, though nothing was fitted to them."}, "values": {"host_band_gap_eV": 2.32, "stable_charges": [0, -1], "transition_levels": [{"charges": "0/-1", "above_valence_band_eV": 0.27, "below_conduction_band_eV": 2.05, "doubt": "Its hole may be widely spread, which in so small a cell makes it too deep"}]}}, "DD-RSH-CAM": {"method": {"name": "DD-RSH-CAM supercell at one k-point, with the atoms relaxed from where r²SCAN+rVV10 left them after a search in PBEsol, and corrected for its size, with r²SCAN+rVV10's changes of energy in a larger supercell of 128 atoms", "program": "Our DFT code, after the semilocal runs in VASP 6.6.1, with our own scripts for the search, the relaxations and the size correction", "known_error": "As it's run here, against 31 measured levels of 4d and 5d metals on a site (21 in Si or Ge), this method was 0.17 eV off on average, or 13% of the gap (32% at worst), and mostly too high, where guessing mid-gap is 25% off. Any that it didn't find in the gap (6) count as at its edge. That passed our mark. It gave no value for 2 more. As it's run here, 20 levels of single acceptors were 0.53 eV from measured ones on average, or 122% of their mean depth, and mostly too deep. We count that as a miss. It gave no value for 4 more, which may be the harder ones. The tests of the method as it's run here weren't blind: the calculation, and our rules for which values count, were refined after results on those cases had been seen, though nothing was fitted to them."}, "values": {"stable_charges": null, "transition_levels": null}}}, "agreement": "The functionals r²SCAN+rVV10 and HSE06 agree that this defect can turn negative (an acceptor level), and that it is stable at a charge of 0 and −1. A level counts here however deep it is, and needn't dope the crystal. The defect has no settled list of charges in DD-RSH-CAM. The one level that can be compared is (0/−1): r²SCAN+rVV10 and HSE06 put it 9% and 12% of the way up their gaps, and differ by 3% of the gap. Levels that aren't settled in DD-RSH-CAM are left out of this comparison, and may differ more. These results aren't independent: the hybrids start from r²SCAN+rVV10's structures and spins, or from each other's, and try no other charge, and r²SCAN+rVV10 takes HSE06's band edges.", "formation_energy_from_the_elements_in_mid_gap": {"about": "The guest comes from its element at 0 K, and any atom that it replaces returns to its own, so no compound limits their chemical potentials. The Fermi level is in the middle of HSE06's gap, and each method has its own lowest charge there. The elements have r²SCAN's structures and magnetic orders in each method, but for weak moments and moves worth under 0.05 eV, and any change that r²SCAN found in a larger supercell is added in each. Unless it's noted otherwise, the r²SCAN and rev-vdW-DF2 values are VASP's, shifted by our DFT code's difference from it on single points in r²SCAN. The HSE06 value comes from the same code and supercells as its levels, with no dispersion forces. The rev-vdW-DF2 value comes from single points in VASP on r²SCAN's structures and spins, at each charge within 0.5 eV of the lowest in r²SCAN. HSE06's and rev-vdW-DF2's formation energies haven't been checked against measurements.", "r²SCAN+rVV10": {"program": "VASP, shifted towards our DFT code", "charge": -1, "energy_eV": 0.89}, "HSE06": {"program": "our DFT code", "charge": -1, "energy_eV": 0.87, "by_charge_with_fermi_level_at_valence_band_top_eV": {"0": 1.76, "−1": 2.03}}, "rev-vdW-DF2": {"program": "VASP, shifted towards our DFT code", "charge": -1, "energy_eV": 0.85}, "agreement": {"on_the_sign": "they agree", "spread_eV": 0.04, "spread_as_percent_of_the_mean_size": 5}}, "explaining_quantities": {"about": "These are for the first supercell, and the charges that came out stable, except those whose energy is only an estimate. Each functional relaxes from the last one's structure, and stops once it's predicted to gain under 8 meV more (16 in r²SCAN, after its first step), so distances may be a few hundredths of an Å off its own minimum, or still the last one's. One k-point can split bonds that should be equal, by as much as 6% for a soft centre in a narrow gap, and so a splitting of that size doesn't show a real distortion. A guest's move off its site may be false too. Orbitals are Kohn–Sham ones at the supercell's one k-point, which misses the band edges, and count from that functional's own valence-band top with no correction for the cell's charge, so they aren't transition levels. The nearest atoms needn't all be bonded.", "host_band_edges_on_r²SCAN+rVV10's_structure_with_the_mean_potentials_aligned": {"r²SCAN+rVV10": {"valence_band_top_eV": 0.0, "conduction_band_bottom_eV": 1.84}, "HSE06": {"valence_band_top_eV": -0.28, "conduction_band_bottom_eV": 2.05}}, "host_static_permittivity_in_r²SCAN_principal_values": [10.3, 10.3, 10.3], "r²SCAN+rVV10": {"moments_and_shares": "within VASP's atomic spheres", "nearest_atoms_of_the_replaced_atom_Å": {"Te": [2.63, 2.63, 2.64, 2.64]}, "by_charge": {"0": {"nearest_atoms_Å": {"Te": [2.7, 2.71, 2.74, 2.74]}, "guest_off_its_site_Å": 0.02, "largest_move_of_a_host_atom_Å": 0.1, "the_cell's_moment_μB": 1, "moment_on_the_guest_μB": 0.07, "highest_filled_orbital": {"eV": 0.05, "percent_on_the_guest": 7}, "lowest_empty_orbital": {"eV": 0.18, "percent_on_the_guest": 10}}, "-1": {"nearest_atoms_Å": {"Te": [2.7, 2.71, 2.74, 2.73]}, "guest_off_its_site_Å": 0.03, "largest_move_of_a_host_atom_Å": 0.1, "the_cell's_moment_μB": 0, "highest_filled_orbital": {"eV": 0.19, "percent_on_the_guest": 13}, "lowest_empty_orbital": {"eV": 2.6, "percent_on_the_guest": 0}}}}, "HSE06": {"moments_and_shares": "Hirshfeld's and Voronoi's, in our DFT code", "nearest_atoms_of_the_replaced_atom_Å": {"Te": [2.63, 2.63, 2.64, 2.64]}, "by_charge": {"0": {"nearest_atoms_Å": {"Te": [2.68, 2.69, 2.73, 2.73]}, "guest_off_its_site_Å": 0.02, "largest_move_of_a_host_atom_Å": 0.09, "the_cell's_moment_μB": 1, "moment_on_the_guest_μB": 0.09, "highest_filled_orbital": {"eV": -0.02, "percent_on_the_guest": 4}, "lowest_empty_orbital": {"eV": 0.35, "percent_on_the_guest": 9}}, "-1": {"nearest_atoms_Å": {"Te": [2.68, 2.69, 2.71, 2.71]}, "guest_off_its_site_Å": 0.03, "largest_move_of_a_host_atom_Å": 0.08, "the_cell's_moment_μB": 0, "highest_filled_orbital": {"eV": 0.12, "percent_on_the_guest": 8}, "lowest_empty_orbital": {"eV": 3.15, "percent_on_the_guest": 0}}}}, "DD-RSH-CAM": {"moments_and_shares": "Hirshfeld's and Voronoi's, in our DFT code", "nearest_atoms_of_the_replaced_atom_Å": {"Te": [2.63, 2.63, 2.64, 2.64]}, "by_charge": {"+1": {"is_settled": false, "nearest_atoms_Å": {"Te": [2.7, 2.7, 2.74, 2.74]}, "guest_off_its_site_Å": 0.02, "largest_move_of_a_host_atom_Å": 0.12, "the_cell's_moment_μB": 0, "highest_filled_orbital": {"eV": -0.2, "percent_on_the_guest": 9}, "lowest_empty_orbital": {"eV": 0.47, "percent_on_the_guest": 5}}, "0": {"is_settled": false, "nearest_atoms_Å": {"Te": [2.68, 2.69, 2.73, 2.72]}, "guest_off_its_site_Å": 0.01, "largest_move_of_a_host_atom_Å": 0.09, "the_cell's_moment_μB": 1, "moment_on_the_guest_μB": 0.08, "highest_filled_orbital": {"eV": -0.03, "percent_on_the_guest": 3}, "lowest_empty_orbital": {"eV": 0.6, "percent_on_the_guest": 8}}, "-1": {"is_settled": false, "nearest_atoms_Å": {"Te": [2.68, 2.69, 2.71, 2.71]}, "guest_off_its_site_Å": 0.03, "largest_move_of_a_host_atom_Å": 0.07, "the_cell's_moment_μB": 0, "highest_filled_orbital": {"eV": 0.13, "percent_on_the_guest": 7}, "lowest_empty_orbital": {"eV": 3.54, "percent_on_the_guest": 0}}}}}, "structure": {"host": {"relaxed_in": "r²SCAN+rVV10", "relaxed_by": "our DFT code", "cell": {"a": 6.081}, "sites": [["Zn", "4a", 0, 0, 0], ["Te", "4c", 0.25, 0.25, 0.25]], "starting_structure": "a measured one from the Crystallography Open Database"}, "defect_in_r²SCAN+rVV10": {"supercell_vectors_Å": [[9.122, 0.0, -9.122], [0.0, 9.122, -9.122], [9.122, 9.122, 0.0]], "the_16_nearest_atoms_from_the_guest_by_charge_Å": {"0": [["Te", 1.57, 1.54, 1.57], ["Te", -1.58, 1.53, -1.58], ["Te", 1.55, -1.62, -1.57], ["Te", -1.57, -1.62, 1.56], ["Zn", 3.02, 0.0, -3.04], ["Zn", 3.02, 3.04, 0.01], ["Zn", -3.04, -0.01, 3.02], ["Zn", 0.01, 3.04, 3.03], ["Zn", 3.04, 0.01, 3.04], ["Zn", -3.04, 3.04, -0.03], ["Zn", -0.03, 3.04, -3.04], ["Zn", 3.04, -3.06, -0.01], ["Zn", -3.05, 0.01, -3.05], ["Zn", -0.02, -3.06, 3.04], ["Zn", -3.06, -3.06, 0.0], ["Zn", 0.0, -3.06, -3.06]], "-1": [["Te", 1.57, 1.54, 1.57], ["Te", -1.58, 1.53, -1.58], ["Te", -1.57, -1.61, 1.56], ["Te", 1.57, -1.6, -1.57], ["Zn", 0.02, 3.01, 3.03], ["Zn", 3.03, 3.02, 0.03], ["Zn", -0.03, 3.01, -3.04], ["Zn", -3.04, 3.01, -0.03], ["Zn", 3.04, -0.06, -3.04], ["Zn", 3.04, 0.0, 3.04], ["Zn", -3.04, -0.06, 3.03], ["Zn", -3.04, -0.01, -3.04], ["Zn", -0.03, -3.06, 3.04], ["Zn", 0.03, -3.07, -3.04], ["Zn", 3.04, -3.06, -0.03], ["Zn", -3.04, -3.07, 0.02]]}}}, "notes": {"on all the methods": ["Charges from +1 to −3 were calculated, in a supercell of 54 atoms whose images lie 12.9 Å apart. There, at one mean-value k-point, away from Γ, VASP relaxed 28 defect structures with PBEsol, and then, with r²SCAN+rVV10, the best at each charge that the defect held. A relaxation stops, often at its first step in the second functional, once it is predicted to gain under 4 meV more in the first or 8 meV in the second (16 after its first step), and that gain is counted. One that runs out of steps may have up to 50 meV left. The size correction (after Kumagai and Oba) uses a static permittivity of 10.3. Of the structures in PBEsol, 12 began from random distortions, at charges of +1, 0 and −1. Where PBEsol left other forms near the best there, the lowest few were relaxed in r²SCAN+rVV10 too. That stage found no clearly lower state that is counted.", "Every value leaves out spin–orbit coupling, which in r²SCAN+rVV10 narrows the host's gap by 0.27 eV (15%).", "The host was relaxed with its symmetry kept. On a coarser k-mesh that both codes took, VASP's gap with the supercell's PAW files differs from our DFT code's in HSE06 by −0.140 eV (−6.0%), and in DD-RSH-CAM by −0.109 eV (−3.9%). The conduction-band bottom is set by our DFT code's gap, so depths below it from VASP's cells would change by as much against VASP's own.", "DD-RSH-CAM's share of exact exchange comes from the electronic permittivity in r²SCAN, and wasn't made self-consistent. Fitted to the screening in the random-phase approximation on r²SCAN's bands, its inverse range is 1.19 Å⁻¹.", "The search can still miss a lower structure. In 91 settled defects of a random sample, twelve further random starting structures at each charge that they held lowered the least energy at some Fermi level by over 0.1 eV in 11, in r²SCAN's first supercell. The median of those falls was 0.4 eV (17% of the gap), and the largest 1.9 eV. Counting unstable charges too, 27 of 424 states fell by over 0.1 eV. This record's values include no such further random structures.", "To scale any error here, 0.1 eV is 4.3% of this crystal's gap in HSE06. The tests and other runs of ours that the methods' notes cite mostly used earlier builds of the programs."], "on r²SCAN+rVV10": ["Aligned by the mean electrostatic potential, HSE06's valence-band top lies 0.28 eV below r²SCAN+rVV10's, and its conduction-band bottom 0.21 eV above r²SCAN+rVV10's, whose gap is 1.84 eV with the supercell's settings. Unless it is said below, a deep level stays put while those edges move, so its depth changes by that edge's shift.", "With r²SCAN+rVV10, VASP also relaxed the states that are stable or nearly so in a larger supercell, of 128 atoms whose images lie 17.2 Å apart, and corrected them likewise. That changed their energies by +0.06 eV at +1, +0.05 eV at 0 and −0.03 eV at −1. The results include those changes, while the structures and the relaxation that follows a capture are the first cell's. Any other charge takes the change of the nearest one that was repeated. Counting from the valence-band top, the first cell alone gave (0/−1) at 0.30 eV.", "At a charge of 0 the hole has a wide orbital made of the band's own states, so that hole's energy is counted from the valence-band top, and moves with it from r²SCAN to HSE06.", "At a charge of −1, it has 4 Te at 2.70 to 2.74 Å, where Zn had 4 Te at 2.63 Å. At a charge of 0, with one unpaired electron and 44% of the atoms' spin on three Te and one Ag, it has 4 Te at 2.70 to 2.74 Å, where Zn had 4 Te at 2.63 Å.", "The following capture's numbers are only for information, and aren't settled, since a carrier has a wide orbital, which so small a cell confines. At a charge of 0 the defect can capture an electron from the conduction-band bottom, which frees 2.11 eV. The atoms then move, by 1.0 amu^½ Å in mass-weighted distance, and give 0.07 eV to phonons, so the emission peaks at 2.04 eV. Of that relaxation, 0.04 eV is the correction for the cell's size, mostly for the ions' polarisation beyond it. The motion and its forces are only those within the cell. They relax too little within the cell for the phonons' energy to be told from noise, but by a classical estimate the band is 0.15 eV wide at half its height at 300 K. As it came, that energy is 20 meV, for a Huang–Rhys factor of 3.8, which is only for information. The two states' parabolas cross 13.8 eV up, which is the classical barrier to capture without light. Any error in HSE06's gap passes into these energies.", "Where Ag has a partly filled d or f shell, its levels are less sure, since r²SCAN misplaces such a shell.", "With the Fermi level at the valence-band top, the formation energy is 0.94 eV at a charge of +1. By these runs that charge is never stable, and in a larger cell the defect may not keep it.", "With the Fermi level less than 1.21 eV below the conduction-band bottom its energy is below zero, so it would form until it had pushed the Fermi level back.", "The chemical potentials rest on energies at 0 K in r²SCAN+rVV10, by our DFT code, of the elements, the host and any competing phases, each relaxed within its symmetry and searched for lower magnetic states in small cells. Those phases were picked from lists of known and predicted crystals by earlier calculations and learned potentials' estimates, so one may have been missed. Unmeasured cells that seem to be only the host with a little of the guest weren't counted.", "Only the nearest neighbours are listed, so longer bonds may be left out."], "on HSE06": ["Our DFT code then relaxed the perfect cell and four of the defect's structures in HSE06, on the same lattice but without dispersion forces. The perfect cell's atoms hardly moved. The valence-band top is the perfect cell's highest level, moved by HSE06's step from its k-point to the true top, and the gap of 2.3 eV is HSE06's by our DFT code.", "A carrier is widely spread in the hybrid. In so small a cell such a hole's exchange with itself and the size correction tend to make its level too deep, and it may really be shallow.", "At each structure's end our DFT code searched for a lower electronic state, with the net spin free. The atoms were held in that search, so it can miss a state that is lower only once they have moved. For the states that count it found none more than 0.03 eV lower.", "With r²SCAN+rVV10, VASP also relaxed the states that are stable or nearly so in a larger supercell, of 128 atoms whose images lie 17.2 Å apart, and corrected them likewise. That changed their energies by +0.06 eV at +1, +0.05 eV at 0 and −0.03 eV at −1. HSE06 wasn't run in that cell, and its energies at those charges are given the same changes. Any other charge takes the change of the nearest one that was repeated.", "As the Fermi level rises through the gap, the defect's charge goes from 0 to −1. (0/−1) lies 0.27 eV above the valence-band top and 2.05 eV below the conduction-band bottom. No positive state was found to be stable in the gap (though the crossing (+1/0) lies only 0.01 eV inside the valence band).", "Counting from the valence-band top, the study from r²SCAN+rVV10's energies, in the same gap, has (0/−1) at 0.21 eV.", "At a charge of −1, it has 4 Te at 2.68 to 2.71 Å, where Zn had 4 Te at 2.63 Å. At a charge of 0, with one unpaired electron and 50% of the atoms' spin on three Te and one Ag, it has 4 Te at 2.68 to 2.73 Å, where Zn had 4 Te at 2.63 Å.", "The defect's own relaxation in HSE06 gained 0.01 eV at +1, 0.00 eV at 0 and 0.00 eV at −1. At a charge of 0 a carrier has a wide orbital, which in so small a cell gains up to 0.09 eV too much by exchange with itself, so it may be bound that much less.", "The following capture's numbers are only for information, and aren't settled, since a carrier has a wide orbital, which so small a cell confines. At a charge of 0 the defect can capture an electron from the conduction-band bottom, which frees 2.05 eV. The atoms then move, by 1.3 amu^½ Å in mass-weighted distance, and give 0.09 eV to phonons, so the emission peaks at 1.96 eV. Of that relaxation, 0.05 eV is the correction for the cell's size, mostly for the ions' polarisation beyond it. The motion and its forces are only those within the cell. They relax too little within the cell for the phonons' energy to be told from noise, but by a classical estimate the band is 0.16 eV wide at half its height at 300 K. As it came, that energy is 21 meV, for a Huang–Rhys factor of 4.1, which is only for information. The two states' parabolas cross 11.1 eV up, which is the classical barrier to capture without light. Any error in HSE06's gap passes into these energies.", "Where Ag has a partly filled d or f shell, its levels are less sure, since its starting structures and spins come from semilocal functionals, and a hybrid too can misplace such a shell.", "Only the nearest neighbours are listed, so longer bonds may be left out."], "on DD-RSH-CAM": ["Our DFT code then relaxed the perfect cell and four of the defect's structures in DD-RSH-CAM, on the same lattice but without dispersion forces. The perfect cell's atoms hardly moved. The valence-band top is the perfect cell's highest level, moved by DD-RSH-CAM's step from its k-point to the true top, and the gap of 2.8 eV is DD-RSH-CAM's by our DFT code. DD-RSH-CAM's share of exact exchange falls from 100% at short range to 13% at long range, which is the inverse of the crystal's electronic permittivity, and is half way between at 0.4 Å.", "At each structure's end our DFT code searched for a lower electronic state, with the net spin free. The atoms were held in that search, so it can miss a state that is lower only once they have moved. For the states that count it found none more than 0.03 eV lower.", "With r²SCAN+rVV10, VASP also relaxed the states that are stable or nearly so in a larger supercell, of 128 atoms whose images lie 17.2 Å apart, and corrected them likewise. That changed their energies by +0.06 eV at +1, +0.05 eV at 0 and −0.03 eV at −1. DD-RSH-CAM wasn't run in that cell, and its energies at those charges are given the same changes. Any other charge takes the change of the nearest one that was repeated.", "Its levels in DD-RSH-CAM aren't settled, since at a charge of +1 and 0 a carrier has a wide orbital, which in so small a cell gains up to 0.2 eV too much by exchange with itself.", "Counting from the valence-band top, the study from r²SCAN+rVV10's energies, in HSE06's gap of 2.3 eV, has (0/−1) at 0.21 eV. That puts (0/−1) 2.11 eV below HSE06's conduction-band bottom.", "These further numbers aren't settled. By DD-RSH-CAM's own states, at +1, 0 and −1, (+1/0) lies 0.11 eV above the valence-band top, and (0/−1) lies 0.41 eV above the valence-band top. The energy of so spread a hole depends on the cell. At its one k-point, the perfect crystal's highest filled level lies 0.11 eV below the valence-band top, and the hole gains up to 0.20 eV by exchange with itself."]}, "run_times": ["HSE06 single point, with a search for lower states, in our DFT code (54 atoms): 16 s on one H200.", "HSE06 relaxation, with a search for lower states, in our DFT code, 3 runs (54 atoms): 15 to 51 s each on one H200.", "HSE06 band edges of the host in our DFT code (2 atoms): 9 s on 16 vCPUs (AMD EPYC).", "HSE06 relaxation, with a search for lower states, in our DFT code, 2 runs (54 atoms): 21 to 25 s each on one H100.", "DD-RSH-CAM single point, with a search for lower states, in our DFT code (54 atoms): 28 s on one H100.", "DD-RSH-CAM relaxation, with a search for lower states, in our DFT code, 3 runs (54 atoms): 15 to 56 s each on one H200.", "DD-RSH-CAM band edges of the host in our DFT code (2 atoms): 7 s on 16 vCPUs (AMD EPYC).", "DD-RSH-CAM relaxation, with a search for lower states, in our DFT code, 2 runs (54 atoms): 28 to 47 s each on one H100.", "HSE06 single point, with a search for lower states, in our DFT code (54 atoms): 14 s on one H100.", "HSE06 single point of a reference in our DFT code, 2 runs (1 to 2 atoms): 9 to 24 s each on 8 vCPUs (AMD EPYC).", "r²SCAN+rVV10 single point, with a search for lower states, in our DFT code, 3 runs (54 atoms): 41 to 87 s each on 8 vCPUs (AMD EPYC).", "r²SCAN+rVV10 single point of a reference in our DFT code, 2 runs (1 to 2 atoms): 4 s each on 8 vCPUs (AMD EPYC)."]}